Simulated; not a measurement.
{"material": "amorphous Ge₄₀Se₄₀Te₂₀", "family": "selector and phase-change alloys", "design": {"base": "Te", "second": "Ge", "second_percent": 40, "third": "Se", "third_percent": 40, "fourth": null, "fourth_percent": 0}, "nominal_atomic_percent": {"Ge": 40.0, "Se": 40.0, "Te": 20.0}, "method": "One cell of this glass, which learned potentials quenched from the melt and DFT then relaxed. One cell's values scatter about the glass's. The melts were cooled under a load, which was chosen to bring six trial glasses near their measured densities. So fast a quench leaves more disorder than a real glass has, and the composition may really crystallise or unmix. VASP then calculated the cells in r²SCAN+rVV10 at one k-point, without spin. A cell counts as relaxed if no force is over 0.15 eV/Å. A learned potential proposes how the ions follow a strain or a field, and directions in which it slides are pinned. That can leave one cell's modulus a fifth too high. The moduli are Voigt's averages, an upper bound. Neighbours are counted within 0.4 Å of the sum of their covalent radii but not across four-membered rings, and their means are over the atoms. The mean bond length averages each kind of bond's median. The formation energy is from the elements' crystals and molecules, whose runs had their own cutoff and k-meshes, with no correction. The electrons' responses are plain r²SCAN's. The spectrum is of independent electrons on a finer mesh, with the empty bands raised by HSE06's shift. Tauc's line is fitted where α is 100,000 to 400,000 per cm. The index is at 1550 nm, from that spectrum alone. The index leaves out the defects' absorption, below the Tauc gap or under 0.25 eV in r²SCAN. A nearly gapless cell's index can be a fifth from the others'.", "check_against_measurements": {"summary": "Against measurements on chalcogenide films and glasses, this method's mean error, and its root-mean-square error in a change, were: density 3% low and 4% (32 cases, and 1 with no value); Young's modulus 14% low and 20% (32 cases); index 7% high and 11% (18 cases); dielectric constant κ 4% high and 24% (8 cases, and 2 with no value); Tauc gap 22% low and 29% (27 cases). Over amorphous materials of all sorts, they were 1% high and 2% for 50 bond lengths, and 1% high and 13% for 53 coordination numbers. Between like materials the Tauc gap did no better than predicting no change. There were too few cases to judge dielectric constant κ. No formation energy or thermal conductivity was compared.", "properties": {"density": {"bar": "met", "least_change_taken_as_resolved": "10%"}, "Young's modulus": {"bar": "missed, with an error in a change of 20%, against a bar of 13% and 44% for predicting no change", "least_change_taken_as_resolved": "22%"}, "refractive index": {"bar": "missed, with an error in a change of 11%, against a bar of 3.5% and 22% for predicting no change", "least_change_taken_as_resolved": "13%"}, "mean bond length": {"bar": "missed, with an error in a change of 2.7% among films, against a bar of 2% and 22% for predicting no change", "least_change_taken_as_resolved": "4%"}, "mean coordination number": {"bar": "missed, with an error in a change of 13% (15% among films), against a bar of 10% and 69% for predicting no change", "least_change_taken_as_resolved": "17%"}}, "failed": {"Tauc gap, between like materials": "an error in a change of 29%, against a bar of 9% and 24% for predicting no change"}}, "atoms_in_the_cell": {"Ge": 40, "Se": 40, "Te": 20}, "density_g_per_cm3": 4.771, "youngs_modulus_gpa": 23.992, "mean_coordination": 2.76, "mean_bond_length_angstrom": 2.508, "formation_energy_ev_per_atom": -0.092, "static_dielectric_constant": 16.438, "refractive_index": 3.336, "tauc_gap_ev": 0.868, "bulk_modulus_gpa": 18.062, "shear_modulus_gpa": 9.382, "electronic_dielectric_constant": 9.594, "hse06_gap_between_levels_at_gamma_ev": 0.945, "failures": [], "structure_from_the_learned_potential": {"cubic_cell_side_angstrom": 14.334, "positions_angstrom": {"Ge": [[11.639, 3.39, 3.351], [8.696, 12.89, 1.02], [0.385, 10.588, 2.757], [9.435, 3.521, 10.028], [11.169, 1.802, 14.33], [6.862, 9.307, 1.68], [4.263, 6.05, 9.921], [6.656, 10.882, 12.133], [4.056, 0.995, 5.915], [0.64, 14.109, 10.757], [3.949, 9.018, 11.839], [8.539, 3.826, 1.416], [1.272, 8.896, 5.848], [7.345, 1.62, 12.91], [2.152, 6.25, 12.915], [5.976, 2.688, 9.294], [0.788, 13.847, 0.072], [9.305, 9.428, 9.455], [3.959, 7.498, 4.11], [4.299, 1.444, 10.831], [7.757, 1.441, 6.678], [11.67, 10.415, 11.241], [4.157, 11.956, 9.211], [5.755, 12.635, 3.519], [12.911, 9.138, 8.075], [9.597, 0.587, 12.766], [12.445, 2.902, 11.023], [3.651, 3.807, 0.649], [2.842, 3.078, 2.95], [5.083, 5.625, 1.788], [8.774, 11.278, 3.923], [6.476, 7.85, 7.521], [0.475, 2.3, 4.954], [1.494, 3.757, 10.434], [12.092, 7.201, 2.33], [9.91, 8.389, 5.956], [2.028, 13.752, 2.989], [8.539, 7.318, 2.407], [14.286, 5.884, 5.123], [2.049, 12.276, 5.478]], "Se": [[9.333, 12.619, 12.771], [3.031, 4.382, 8.736], [2.07, 4.095, 5.077], [3.296, 8.206, 9.676], [10.645, 11.362, 9.261], [9.937, 10.763, 5.927], [2.424, 2.352, 12.122], [10.33, 7.3, 0.764], [3.07, 13.898, 0.801], [2.143, 8.585, 13.304], [10.584, 7.723, 8.191], [9.906, 10.859, 1.93], [5.514, 0.15, 12.488], [0.215, 7.247, 7.384], [14.046, 2.707, 9.248], [6.121, 8.466, 12.528], [4.341, 5.5, 12.249], [4.556, 8.068, 1.74], [5.195, 5.442, 4.207], [1.658, 5.267, 0.62], [7.311, 5.831, 0.756], [1.491, 7.399, 3.763], [11.207, 4.939, 10.776], [11.61, 7.18, 4.723], [4.065, 11.384, 11.757], [5.475, 2.701, 6.729], [7.862, 7.242, 5.652], [14.029, 12.795, 2.081], [13.136, 4.969, 2.286], [8.075, 13.511, 4.028], [10.333, 4.015, 14.22], [7.142, 9.88, 8.618], [11.415, 1.221, 2.289], [2.976, 14.115, 9.617], [4.342, 1.277, 3.584], [0.472, 5.693, 11.324], [0.733, 1.839, 2.617], [12.563, 2.866, 5.528], [6.597, 10.207, 4.015], [6.434, 5.901, 8.942]], "Te": [[13.65, 8.894, 1.072], [1.741, 11.013, 8.168], [13.937, 12.679, 8.713], [12.308, 12.358, 12.829], [6.913, 1.866, 1.127], [13.535, 2.059, 13.262], [4.796, 12.854, 6.172], [13.596, 8.853, 10.641], [9.066, 3.728, 7.509], [2.942, 10.771, 3.197], [7.408, 3.924, 11.71], [0.792, 11.947, 12.512], [9.603, 8.901, 11.967], [6.209, 11.625, 0.476], [10.533, 1.097, 10.343], [1.552, 0.777, 6.767], [13.6, 10.594, 5.074], [7.257, 0.317, 9.115], [9.224, 4.27, 3.876], [4.153, 8.616, 6.52]]}}, "structure_relaxed_by_dft": {"cubic_cell_side_angstrom": 14.421, "positions_angstrom": {"Ge": [[11.814, 3.518, 3.492], [8.705, 12.814, 0.994], [0.23, 10.852, 2.79], [9.632, 3.41, 9.948], [11.354, 1.548, 0.216], [6.877, 9.187, 1.426], [4.219, 6.188, 9.963], [6.471, 11.138, 11.988], [4.019, 0.689, 5.844], [0.837, 0.099, 10.957], [3.795, 9.145, 11.859], [8.807, 3.869, 1.354], [1.209, 8.988, 5.846], [7.513, 1.642, 13.026], [2.285, 6.269, 13.058], [6.164, 2.695, 9.256], [0.483, 13.665, 0.189], [9.323, 9.545, 9.449], [4.169, 8.084, 3.905], [4.513, 1.572, 10.929], [7.564, 1.25, 6.637], [11.57, 10.436, 11.385], [4.057, 12.161, 9.354], [5.637, 12.461, 3.537], [13.048, 9.358, 8.218], [9.728, 0.548, 12.944], [12.622, 3.225, 11.494], [3.929, 3.812, 0.661], [2.959, 3.033, 2.901], [5.267, 5.681, 1.823], [8.731, 11.186, 3.84], [6.42, 8.052, 7.503], [0.549, 2.373, 4.939], [1.638, 3.737, 10.688], [12.194, 7.412, 2.429], [9.94, 8.482, 6.009], [2.078, 13.92, 2.948], [8.678, 7.409, 2.265], [0.123, 5.868, 4.949], [2.171, 11.491, 5.744]], "Se": [[9.213, 12.696, 12.802], [3.017, 4.415, 8.879], [2.213, 4.145, 5.038], [3.002, 8.215, 9.803], [10.667, 11.488, 9.414], [9.937, 10.838, 5.859], [2.698, 2.432, 12.356], [10.559, 7.203, 0.737], [2.716, 14.294, 0.561], [2.085, 8.6, 13.431], [10.686, 7.889, 8.22], [9.958, 10.772, 1.907], [5.691, 0.178, 12.574], [0.176, 7.518, 7.461], [14.351, 2.343, 9.743], [6.07, 8.701, 12.234], [4.487, 5.678, 12.289], [4.755, 7.955, 1.12], [5.281, 5.841, 4.202], [1.941, 5.295, 0.732], [7.507, 5.81, 0.66], [1.47, 7.635, 3.802], [11.36, 4.97, 10.226], [11.608, 7.222, 4.786], [3.837, 11.532, 11.875], [5.245, 2.498, 6.735], [7.92, 7.284, 5.759], [13.835, 13.085, 2.302], [13.363, 5.175, 2.501], [7.99, 13.407, 3.886], [10.716, 3.841, 14.311], [7.221, 10.054, 8.541], [11.522, 1.289, 2.594], [3.086, 0.042, 9.608], [4.368, 1.083, 3.485], [0.504, 5.611, 11.582], [0.728, 2.037, 2.596], [12.754, 2.959, 5.646], [6.571, 10.034, 3.861], [6.345, 6.051, 8.869]], "Te": [[13.569, 9.2, 1.081], [1.537, 11.211, 8.612], [13.969, 13.09, 9.012], [12.066, 12.261, 13.131], [7.133, 1.918, 1.182], [13.796, 1.502, 13.693], [4.92, 12.696, 6.247], [13.53, 8.894, 10.837], [8.982, 3.493, 7.456], [2.805, 11.051, 2.725], [7.597, 3.858, 11.682], [0.418, 11.595, 13.079], [9.447, 8.937, 11.96], [6.254, 11.574, 0.367], [10.884, 1.151, 10.655], [1.442, 0.487, 6.465], [13.632, 10.738, 5.201], [7.286, 0.242, 9.136], [9.37, 4.385, 3.845], [4.137, 8.945, 6.623]]}}, "run_times": ["melt and quench on a learned NEP in LAMMPS, and an anneal on PET-MAD-S 1.6, 6 runs (100 atoms): 822 to 1,285 s each on 4 vCPUs (AMD EPYC, Intel Xeon).", "r²SCAN+rVV10 relaxation in VASP, 6 runs (100 atoms): 515 to 1,317 s each on 16 vCPUs (AMD EPYC, Intel Xeon).", "r²SCAN response to a field in VASP, 4 runs (100 atoms): 1,186 to 3,446 s each on 16 vCPUs (AMD EPYC, Intel Xeon).", "r²SCAN+rVV10 force constants in VASP, 4 runs (100 atoms): 487 to 572 s each on 16 vCPUs (AMD EPYC, Intel Xeon).", "r²SCAN+rVV10 elastic constants in VASP, 6 runs (100 atoms): 648 to 1,603 s each on 16 vCPUs (AMD EPYC, Intel Xeon).", "HSE06 levels in VASP, 4 runs (100 atoms): 189 to 405 s each on 16 vCPUs (AMD EPYC, Intel Xeon).", "r²SCAN optical spectrum in VASP, 4 runs (100 atoms): 337 to 631 s each on 16 vCPUs (AMD EPYC, Intel Xeon)."]}